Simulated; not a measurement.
{"formula": "BaCaAuSb", "space_group": "F-43m", "property": "Pockels effect", "method": {"name": "r²SCAN perturbation theory for χ⁽²⁾, the Raman tensors and the Born charges, and r²SCAN+rVV10 finite displacements for the vibrations at Γ, in a clamped cell at 0 K and at low optical frequency", "program": "The DFT code, with our own scripts for combining those by Veithen, Gonze and Ghosez's formula", "known_error": "In our tests on three crystals whose gaps in r²SCAN are under 1.5 eV, CdSe's r was 0.9 times the measured one, GaAs's 1.4 times, and CuCl's had the wrong sign."}, "notes": ["r is in Voigt's notation, with x, y and z along a, b and c. Symmetry gives the entries that aren't listed, and all change sign in the inverted crystal.", "Each largest value is over all polarisations of the light and directions of the field. The field's sense, which isn't given, is the one that makes r positive, and its parts' signs follow that.", "A field E changes the refractive index n by −n³rE/2.", "A direction in square brackets is a lattice vector's.", "The values leave out spin–orbit coupling.", "The remaining notes are on the crystal's structure and ground state.", "Without spin–orbit coupling, a narrow gap in r²SCAN+rVV10 of a compound of Sb, Te, Hg or Tl can be too wide as well as too narrow."], "structure": {"cell": {"a": 7.86}, "sites": [["Ba", "4a", 0, 0, 0], ["Ca", "4b", 0.5, 0.5, 0.5], ["Au", "4c", 0.25, 0.25, 0.25], ["Sb", "4d", 0.75, 0.75, 0.75]], "relaxed_in": "r²SCAN+rVV10", "starting_structure": "a calculated one from the Alexandria database"}, "values": {"largest_r_pm_per_V": 2.93, "largest_n3r_pm_per_V": 247, "largest_n3r_over_the_permittivity_along_the_field_pm_per_V": 7.53, "of_the_largest_r": {"light_polarised": "along [111]", "field": "along [111]", "electrons_part_pm_per_V": 1.66, "ions_part_pm_per_V": 1.26, "clamped_permittivity_along_the_field": 32.8, "vibrations_that_give_most": [{"frequency_cm-1": 116, "part_pm_per_V": 1.32, "kinetic_energy": "55% on Sb and 43% on Ba"}, {"frequency_cm-1": 132, "part_pm_per_V": -0.26, "kinetic_energy": "82% on Ca and 15% on Ba"}, {"frequency_cm-1": 46, "part_pm_per_V": 0.21, "kinetic_energy": "60% on Au, 18% on Sb and 14% on Ba"}]}, "r_pm_per_V": {"r41": 2.54}, "electrons_parts_pm_per_V": {"r41": 1.44}, "ions_parts_pm_per_V": {"r41": 1.1}, "refractive_index": 4.388}, "ground_state": {"method": "r²SCAN+rVV10", "program": "dft", "energy_above_hull_meV_per_atom": 87, "magnetic_order": "none"}, "notes_on_the_results": {"notes": ["The electrons' response keeps r²SCAN's own gap, which is about 1.0 eV on its k-mesh, though a mesh can miss the band edges. The cell is clamped, as above its acoustic resonances, so the part that a piezoelectric strain adds is left out.", "The product n³r is largest for about the same light and field as r.", "The ratio of n³r to the clamped permittivity along the field is largest for about the same light and field as r."]}, "run_times": {"this_property": ["r²SCAN DFPT Raman tensors and χ⁽²⁾ with their ground state (4 atoms, 4×4×4 k-mesh, 14×14×14 k-mesh for the density and further k-points of its own for the field's response): 8.4 min on 16 vCPUs (Intel Xeon).", "r²SCAN+rVV10 finite-difference Γ-point phonons with their ground state (4 atoms, 6×6×6 k-mesh): 47 s on 4 vCPUs (Intel Xeon).", "r²SCAN DFPT permittivity and Born charges with their ground state (4 atoms, 6×6×6 k-mesh, 14×14×14 k-mesh for the density and further k-points of its own for the field's response): 4.2 min on 4 vCPUs (Intel Xeon).", "Together these used 2.6 vCPU-hours."]}}